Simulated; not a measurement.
{"step": "MoCl4* + SiCl3* → MoCl3* + SiCl4*", "face": "tetragonal MoSi₂(110)", "about": "Part of a network of reactions for the thermal atomic layer deposition of MoSi2 on itself. The slab was cut from the crystal at rev-vdW-DF2's lattice (a = 3.215, c = 7.867 Å), and is 6.8 Å thick, with its lowest 50% of atoms held and Mo and Si outermost. In rev-vdW-DF2 its surface energy is 8% above that of the lowest face that was tried, (112), at chemical potentials midway between those of the film's equilibria with its two neighbouring solids. In rev-vdW-DF2's tests of this slab with Cl, CO and an adatom, a finer k-mesh than the energies' moved an energy of adsorption by up to 0.005 eV (0.2%), a wider cell (where the site was the same) by 0.007 eV (0.3%), and more held layers by 0.04 eV (2.1%), where the percentages are of those energies' mean size. The film is taken to be this form of the crystal, though it may grow in another, or be amorphous.", "method": "Plane-wave PAW DFT in our DFT code. rev-vdW-DF2 made the structures and vibrations, from starts that learned potentials proposed, and r²SCAN+rVV10, optB88-vdW and RPBE are single points on those structures. optB88-vdW is close kin to rev-vdW-DF2, so their agreement shows little, and RPBE has no dispersion, so it binds large fragments too weakly. A star marks what is adsorbed. Each fragment is alone in its cell on a clean face, where a film that grows is crowded and rough. Energies are electronic, with no zero-point energy unless they say so. The slab is Mo28Si56, with its lowest 42 atoms held, in a cell of 1.25 nm² by 25 Å, with a dipole correction. Its k-mesh is 2×2 shifted for structures and 3×3 for energies, which are extrapolated from a Gaussian smearing of 0.2 eV. Each energy had a search for lower electronic states. rev-vdW-DF2's also tested for a magnet, and the other methods have spin only where it found one. Wavenumbers are with the slab held still, so by the reduced mass the stretch of a bond to one of its atoms is too low, by up to about half where that atom is much the lighter. Reactants and products are each at their lowest found, and apart, from runs that aren't among those timed here. For a metal complex that any cycle doses, a whole silane, H2, O2, O3 and N2O, that is only among the forms in which it lands from the gas. Atoms count as bonded within 1.22 times the sum of their covalent radii plus 0.1 Å, and hollows of different stacking aren't told apart.", "search": "The learned potential PET-MAD began 18 scans and 40 guesses with the bonds half made, and refined the lowest, which it also tried at 24 other places. Another learned potential climbed from 32 copies of the lowest tops. DFT tried 2 of the lowest paths, and a lower one may exist. Moves between sites and conformers are taken to be faster than the step. One calculator jumped between all these structures, which is the likely cause of any warning on its trajectory's energy.", "known_errors": ["Against 15 barriers of small molecules on Ru, Rh, Ir and NiAl, derived from measurements (three are those of functionals that match molecular beams, one of them RPBE), the mean absolute error was 0.41 eV (46% of the mean size) in rev-vdW-DF2, 0.50 (55%) in r²SCAN+rVV10, 0.35 (39%) in optB88-vdW and 0.16 (18%) in RPBE. On average rev-vdW-DF2 put the 7 from the gas 0.56 eV (77%) too low, the 5 splittings on the surface 0.29 eV (31%) too low and the 3 recombinations 0.28 eV (22%) too high. In rev-vdW-DF2, 29 differences between them of over 0.2 eV (0.87 on average) were 58% off, and 86% had the right sign. So rev-vdW-DF2 missed our pass mark (0.2 eV and 25%, with differences under 50% off and 85% right in sign). RPBE met it. Trends between faces are barely tested. No measured case had a halogen, a precursor or a large ligand, or was on Mo or a silicide.", "In all 26 whole reactions that were checked against tabulated enthalpies (of metal halides, carbonyls and RuO₄), all four methods put the way from the gaseous precursor to the film too far uphill, by a mean 1.6 to 1.9 eV a molecule (47% to 57% of the mean size). Their spread doesn't show this error, and how it's shared among the steps is unknown.", "A random 162 steps were searched again on PET-MAD alone, about three times as hard and from another seed. In rev-vdW-DF2 its top was over 0.1 eV lower (about 14% of a typical barrier) in 24, and that much higher in 11. Only 10 of the lower ones were converged saddles that lead to the products, and those were at most 0.5 eV lower.", "As a test of the program alone, VASP made r²SCAN+rVV10 single points on the same structures for 1099 steps of smaller fragments without spin. Its barriers differed from our DFT code's by a mean 0.004 eV (0.6% of their mean size), and by at most 0.03."], "outcome": "The top is a saddle that was converged on DFT's forces, with a negative curvature along its mode. DFT relaxations from its two sides gave the structures before and after it. Those could stop at 0.05 eV/Å, so either may be a shelf and no true minimum.", "top_above_the_reactants_eV": {"rev-vdW-DF2": 1.07, "r²SCAN+rVV10": 1.04, "optB88-vdW": 0.96, "RPBE": 1.05, "range": "0.11 eV, 11% of their mean size (0.11 eV without RPBE)"}, "reaction_energy_eV": {"rev-vdW-DF2": 0.85, "r²SCAN+rVV10": 0.8, "optB88-vdW": 0.78, "RPBE": 0.7, "range": "0.15 eV, 19% of their mean size (0.07 eV without RPBE)", "signs": "agree"}, "rates": {"about": "By transition-state theory, at kT/h over the highest in free energy of the top and the two sides, with no tunnelling, diffusion or count of equivalent paths. Where two fragments meet, a constant is per site, and is to be multiplied by both coverages. The adsorbate's atoms vibrate harmonically on a rigid slab, with imaginary modes and those under 50 cm⁻¹ raised to that, which understates the entropy of what is loosely bound.", "°C": [200, 300, 400], "forward": {"rev-vdW-DF2_zero_point_change_to_the_top_eV": -0.02, "rev-vdW-DF2_prefactor_over_the_top_at_300_°C_per_s": "2.1e+13", "log10_rate_constant_per_s": {"rev-vdW-DF2": [2.0, 4.0, 5.4], "r²SCAN+rVV10": [2.3, 4.3, 5.6], "optB88-vdW": [3.2, 5.0, 6.3], "RPBE": [2.3, 4.2, 5.6], "range": [1.2, 1.0, 0.9], "range_without_RPBE": [1.2, 1.0, 0.9]}}, "backward": {"rev-vdW-DF2_zero_point_change_to_the_top_eV": 0.0, "rev-vdW-DF2_prefactor_over_the_top_at_300_°C_per_s": "3.3e+12", "log10_rate_constant_per_s": {"rev-vdW-DF2": [10.2, 10.6, 10.9], "r²SCAN+rVV10": [9.9, 10.4, 10.7], "optB88-vdW": [10.6, 11.0, 11.2], "RPBE": [8.8, 9.5, 10.0], "range": [1.8, 1.5, 1.2], "range_without_RPBE": [0.7, 0.6, 0.5]}}}, "in_rev-vdW-DF2": {"apart": {"MoCl4*": "Mo to 2 Mo and 2 Si; Cl to 1 Mo (×4)", "SiCl3*": "Cl to 1 Mo (×2); Si to 1 Mo and 1 Si", "MoCl3*": "Mo to 2 Mo and 2 Si; Cl to 1 Mo (×3)", "SiCl4*": "Cl to 1 Mo (×3); Si to 1 Si"}, "along_the_path": {"before": {"eV_against_the_top_on_the_structures_mesh": -0.63, "parting_Mo1–Cl5_Å": 2.46, "forming_Cl5–Si7_Å": 4.06, "bonded": "Mo to 2 Mo and 2 Si; Cl to 1 Mo (×6); Si to 1 Si"}, "top": {"eV_against_the_top_on_the_structures_mesh": 0.0, "parting_Mo1–Cl5_Å": 3.65, "forming_Cl5–Si7_Å": 3.02, "bonded": "Mo to 2 Mo and 2 Si; Cl to 1 Mo (×6); Si to 1 Si"}, "after": {"eV_against_the_top_on_the_structures_mesh": -0.14, "parting_Mo1–Cl5_Å": 4.55, "forming_Cl5–Si7_Å": 2.38, "bonded": "Mo to 2 Mo and 2 Si; Cl to 1 Mo (×6); Si to 1 Si"}}, "at_the_top": {"bonds_to_the_slab_Å": {"Mo1–Si(s)": [2.42, 2.53], "Mo1–Mo(s)": [3.07, 3.1], "Cl2–Mo(s)": [2.53], "Cl3–Mo(s)": [2.53], "Cl4–Mo(s)": [2.77], "Cl5–Mo(s)": [2.51], "Si7–Si(s)": [2.45], "Cl8–Mo(s)": [2.63], "Cl9–Mo(s)": [2.64]}, "own_bonds_Å": {"Mo1–Cl2": 2.39, "Mo1–Cl3": 2.38, "Mo1–Cl4": 2.52, "Cl6–Si7": 2.07, "Si7–Cl8": 2.23, "Si7–Cl9": 2.25}, "bader_charge_e": -1.78, "bader_charges_e": {"Mo1": 0.85, "Cl2": -0.55, "Cl3": -0.55, "Cl4": -0.55, "Cl5": -0.59, "Cl6": -0.7, "Si7": 1.62, "Cl8": -0.66, "Cl9": -0.66}, "work_function_eV": {"clean": 4.45, "with_it": 5.06}, "d_band_centre_of_the_bonded_atoms_when_clean_eV": -0.11, "moment_of_the_cell_μB": 1.45, "largest_move_of_a_slab_atom_Å": 0.2, "wavenumbers_cm-1": "87i 50 57 60 65 67 72 73 93 100 106 133 136 143 166 170 188 196 197 204 214 231 295 314 323 355 524", "structure_Å": "Mo1 0.00 0.00 2.03; Cl2 0.67 2.24 2.51; Cl3 -0.25 -2.32 2.52; Cl4 -2.43 0.53 2.41; Cl5 3.53 -0.87 2.39; Cl6 4.92 -3.07 4.62; Si7 5.02 -3.50 2.60; Cl8 3.69 -5.29 2.53; Cl9 7.19 -4.09 2.54; Si(s) 1.49 -0.27 0.01; Si(s) -1.14 0.22 -0.09; Mo(s) 0.61 2.24 -0.02; Mo(s) -0.25 -2.27 -0.01; Mo(s) -3.64 0.71 -0.07; Mo(s) 4.03 -0.73 -0.07; Si(s) 4.90 -3.16 0.17; Mo(s) 3.20 -5.25 -0.05; Mo(s) 7.48 -3.78 -0.06"}}, "run_times": ["a search for a fragment's poses with the learned potential PET-MAD (89 atoms): 1,693 s on 16 vCPUs (Intel Xeon).", "a search for a step's saddles with the learned potential PET-MAD (93 atoms): 1,096 s on 16 vCPUs (Intel Xeon).", "rev-vdW-DF2 search for a saddle and its ends in our DFT code, with the learned potential PET-MAD choosing the steps (93 atoms): 2,012 s on 16 vCPUs (Intel Xeon).", "rev-vdW-DF2 relaxation of a slab in our DFT code (84 atoms): 23 s on 16 vCPUs (AMD EPYC).", "rev-vdW-DF2 single point on a slab in our DFT code, with a search for lower electronic states, 3 runs (84 to 93 atoms): 23 to 573 s each on 16 vCPUs (AMD EPYC, Intel Xeon).", "r²SCAN+rVV10 single point on a slab in our DFT code, with a search for lower electronic states, 2 runs (84 to 93 atoms): 89 to 230 s each on 16 vCPUs (AMD EPYC).", "optB88-vdW single point on a slab in our DFT code, with a search for lower electronic states, 2 runs (84 to 93 atoms): 34 to 639 s each on 16 vCPUs (AMD EPYC, Intel Xeon).", "RPBE single point on a slab in our DFT code, with a search for lower electronic states, 2 runs (84 to 93 atoms): 37 to 294 s each on 16 vCPUs (AMD EPYC, Intel Xeon).", "searches for saddles and their ends with a learned potential, and not DFT (93 atoms): 18 s on one shared H100.", "rev-vdW-DF2 force constants of an adsorbate by finite differences in our DFT code, 2 runs (93 atoms): 649 to 1,125 s each on 16 vCPUs (AMD EPYC, Intel Xeon)."]}